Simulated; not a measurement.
{"formula": "Li2AgYBr6", "space_group": "C2", "property": "refractive index and optical absorption", "method": {"name": "r²SCAN+rVV10 by independent particles, moved to HSE06's gap, without excitons, local fields, phonons or spin–orbit coupling", "program": "dft", "known_error": "In our tests on 54 crystals with direct gaps over 1.2 eV, it missed the refractive index measured below the gap by 3% on average, while Abbe numbers were about a quarter too high, and absorption near the edge was often only half the measured."}, "notes": ["The onsets rest on HSE06's gap, which is too narrow in such halides, and leave out excitons, which lower a real edge and so take back part of that error. In our tests on five, that gap lay from 1.5 eV under the measured edge of absorption to 0.3 above it.", "Coordinates of k are in the reciprocal axes of the conventional cell.", "The remaining notes are on the crystal's structure and ground state.", "r²SCAN+rVV10 puts Cu's and Ag's filled d levels too high, so such a compound's gap is typically 1 to 2 eV too narrow, and can close."], "values": {"refractive_index_at_long_wavelengths": 1.9, "electronic_permittivity": 3.59, "refractive_index_at_589_nm": 1.94, "refractive_index_at_589_nm_by_polarisation": {"along c": 1.93, "perpendicular to the bc plane": 1.94, "along b": 1.94}, "birefringence_at_long_wavelengths": 0.011, "birefringence_at_589_nm": 0.012, "abbe_number": 30, "onset_of_direct_absorption_at_1_per_μm_eV": 4.99, "onset_above_band_gap_eV": 0.25, "onset_of_direct_absorption_at_10_per_μm_eV": 5.18, "direct_absorption_at_589_nm_per_μm": 0, "efficiency_of_an_ideal_solar_cell_0.5_μm_thick_by_direct_absorption_percent": 0.0}, "structure": {"cell": {"a": 6.862, "b": 11.894, "c": 6.881, "beta": 109.09}, "sites": [["Li", "2a", 0, 0, 0], ["Li", "2a", 0, 0.3394, 0], ["Ag", "2b", 0, 0.5093, 0.5], ["Y", "2a", 0, 0.6688, 0], ["Br", "4c", 0.2468, 0.4992, 0.2407], ["Br", "4c", 0.237, 0.1681, 0.2364], ["Br", "4c", 0.2474, 0.8376, 0.2369]], "relaxed_in": "r²SCAN+rVV10", "starting_structure": "a calculated one, made by putting other elements into a structure from the Materials Project or the Crystallography Open Database and relaxing it with the learned potential PET-OMat"}, "ground_state": {"method": "r²SCAN+rVV10", "program": "dft", "energy_above_hull_meV_per_atom": 12, "magnetic_order": "none"}, "notes_on_the_results": {"notes": ["Every transition is moved up by 0.90 eV, which makes the least direct gap 4.89 eV, as in HSE06. The band gap in HSE06 is 4.74 eV, and without phonons nothing is absorbed between the two.", "The transition across r²SCAN+rVV10's least direct gap, at the zone-boundary point k = (0, 1, 0), is weak: its Kane energy 2|p|²/m is 0.10 eV, as a mean over polarisations. The first transition at that point whose mean Kane energy is 1 eV or more lies 1.56 eV higher.", "The polarisations' onsets lie close together: their spread, from where one reaches 1 per μm to where all do, is 0.04 eV.", "Up to 12 eV, the mean ε₂, smoothed by 0.1 eV, has 6 peaks, of which the lowest in energy and the most prominent are 0.99 at 5.3 eV, 4.4 at 6.5 eV, 5.0 at 7.2 eV and 5.0 at 8.0 eV."]}, "run_times": {"this_property": ["HSE06 single point with band energies (10 atoms, 3×3×3 k-mesh, bands at 7 k-points): 10 s on 16 vCPUs (AMD EPYC).", "r²SCAN+rVV10 single point with independent-particle optics (10 atoms, 4×4×4 k-mesh, 93 bands, k·p interpolation between the k-points): 2.1 min on 4 vCPUs (Intel Xeon).", "r²SCAN+rVV10 single point with independent-particle optics (10 atoms, 4×4×4 k-mesh, 1 k-point for the optics, 30 empty bands): 58 s on 4 vCPUs (Intel Xeon).", "Together these used 15 vCPU-minutes."]}}